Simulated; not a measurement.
{"formula": "La2Rh6P", "space_group": "Fm-3m", "property": "Bader charges", "method": {"name": "r²SCAN, with Bader's analysis of the density", "program": "our DFT code", "known_error": "In our tests on over 100 crystals, our DFT code's and VASP's mean charges of an element differed by 0.01 e in the median, and by about 0.3 e at most, in perchlorates, where our DFT code's match a calculation with all the electrons."}, "notes": ["A Bader charge is not an oxidation state: in a salt it's usually smaller, and in an alloy it also counts how the atoms share the space.", "Our own script averages the atoms' charges, and gives any maximum of the density on a bond between two like atoms of a non-metal or metalloid to those atoms.", "Electrons between the atoms, as in an electride, count as an atom's unless the density has a maximum there."], "caution": "The crystal's structure or ground state is in some doubt; see the notes after the results.", "values": {"mean_charges_e": {"La": 1.47, "Rh": -0.48, "P": -0.04}, "mean_basin_volumes_Å3": {"La": 18.3, "Rh": 17.8, "P": 11.9}}, "structure": {"cell": {"a": 8.53}, "sites": [["La", "8c", 0.25, 0.25, 0.25], ["Rh", "24e", 0.2662, 0, 0], ["P", "4a", 0, 0, 0]], "relaxed_in": "r²SCAN", "starting_structure": "a calculated one from the Alexandria database"}, "ground_state": {"method": "r²SCAN", "program": "our DFT code", "energy_above_hull_meV_per_atom": 0, "magnetic_order": "ferromagnetic", "kind_of_order_is_decided_in_this_method": false}, "notes_on_the_results": {"notes": ["The remaining notes are on the crystal's structure and ground state.", "The magnetic order is undecided, since the lowest states are too close to rank with confidence. DFT often gives a metal weak moments that the real one lacks, so this one's may not be real."]}, "run_times": {"this_property": ["Our DFT code, r²SCAN single point with Bader charges (9 atoms, 8×8×8 k-mesh, spin-polarised): 56 s on 4 vCPUs (AMD EPYC)."]}}